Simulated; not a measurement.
{"defect": "interstitial O", "place": "6.3 Å into the amorphous InGa₃Zn₂O₈ from interface 1, amorphous InGa₃Zn₂O₈ under amorphous HfO₂", "stack": "amorphous HfO₂ on amorphous InGa₃Zn₂O₈", "series": ["interstitial O beside site 65 in a stack of amorphous HfO₂ on amorphous InGa₃Zn₂O₈, and in stacks made from the same glass, by the channel's share of In among In and Ga", "interstitial O in a stack of amorphous HfO₂ on amorphous InGa₃Zn₂O₈, by its depth at interface 1, amorphous InGa₃Zn₂O₈ under amorphous HfO₂"], "model": "The clean cell has 260 atoms and is 11.0 × 11.0 Å in the plane. It repeats 14 Å of amorphous InGa₃Zn₂O₈ and 12 Å of amorphous HfO₂, with no vacuum. The periodic stack has 14 Å of amorphous InGa₃Zn₂O₈ and 12 Å of amorphous HfO₂, with two abrupt interfaces and no hydrogen. Both glasses were melted and quenched together, with walls to keep their cations from mixing, on the learned potential NEP89, and then annealed on the learned potential PET-MAD, while a restraint kept the layers from polarising along the normal. This one was chosen from 8 that r²SCAN relaxed, by their energies, gaps, built-in fields and odd coordinations. It was quenched as InGaZnO₄, and Ga then replaced half of the In, evenly in depth and on the sites with fewer neighbours. r²SCAN aged it by keeping whichever of 601 local disturbances lowered it, and relaxed its atoms and its period at a fixed area. The glass rearranged on that replacement, with atoms moving by up to 2.3 Å, so a site may have other neighbours than in the InGaZnO₄ stack. It is one model of many possible local structures.", "method": "Plane-wave PAW DFT in our DFT code, with waves that fade out about a cutoff of 510 eV and end at 561, the one k-point (¼, ¼, ¼) and 0.01 eV of Gaussian smearing. The meta-GGA r²SCAN and the screened hybrid HSE06 each relaxed all the atoms, at a fixed lattice. The learned potential PET-MAD, which knows no charge, relaxed 140 starts near this site and proposed 32 forms. Rough neutral single points, and then the relaxed states' orbitals, suggested which charges could be stable with the Fermi level between about 0.0 and 3.1 eV on HSE06's scale below. No charge past ±4 was tried, nor past ±2 in a cell that differs from the clean one only by an O atom or an added H. r²SCAN relaxed the likeliest forms, and some that were built by rule, with the charge +2, +1, 0, −1 or −2. In each charge that it held, it also relaxed any new form among the lowest two that another learned potential found from those forms and 32 or more distortions. That search had two rounds, whose starts and forms are counted together, repeats included. The second had more and other distortions, and handed up to twice as many forms to r²SCAN. HSE06 relaxed the lowest of them and further starts, with the charge +2, +1, 0, −1 or −2. Each charge's lowest state was then solved again, in every functional, with a free spin and a search for lower electronic states. A charge counts only if it stays at the defect. Its periodic images are removed by this study's own solution of Komsa and Pasquarello's model, with a Gaussian charge and a fitted dipole between layers of calculated permittivity, lined up at the far atoms. As a check, HSE06 relaxed each state again in a cell of twice the area, without that search. A layer's band edges are calculated apart, in the same functional on a k-mesh, and lined up by the potential at its inner atoms. They are the bulk material's, and lack a thin layer's confinement, though a monolayer's are those of the lone sheet. A crystal's have r²SCAN's shift from spin–orbit coupling, which nothing else has, and a glass's lie in the tails of its bands. No energy has vibrations or temperature.", "known_errors": "Against 10 measured levels of dangling bonds at Si and SiC under SiO₂, HSE06 was 0.58 eV off on average (28% of the gap). That failed our check, as it did no better between like cases than predicting no change. On Si its +1/0 levels were on average 0.31 eV too low (28%), and its 0/−1 levels 0.13 eV too high (12%). On SiC those of a C adatom over a second-layer C, which may not be the measured centre, were 2.01 eV too high (62%). Against 46 measured levels of main-group defects in bulk crystals, placed in the middle of such stacks' channels, HSE06 gave a value for 43, and was 0.13 eV off on average (7% of the gap). That missed our marks, but beat predicting no change between like cases. Against 24 measured levels of transition metals placed likewise, HSE06 was 0.18 eV off on average (13% of the gap). That passed our check. Against 9 measured levels in insulators, which are less surely assigned, HSE06 gave a value for 7, and was 0.54 eV off on average (8% of the insulator's calculated gap), mostly too low. That missed our marks, but beat predicting no change between like cases. Against 36 measured valence offsets at insulators, HSE06 was 0.73 eV off on average (36% of their size), mostly too low. That missed our marks, but beat predicting no change between like cases. HSE06's isotropic hyperfine couplings were a median of 22% from 9 measured ones. That missed our marks, but beat predicting no change between like cases. A 4×4 k-mesh moved r²SCAN's formation energies of seven defects by up to 0.03 eV (about 1%) in a stack on Si that is 12 Å wide, and a Si vacancy's by 0.18 eV (about 5%) in one of 11 Å. The search for forms had one round unless the method says two, and it can miss a lower one, above all in a glass. After one round, a harder search put some charge over 0.1 eV lower in r²SCAN in 18 of 70 random defects, by 0.55 eV on average (19% of those formation energies) and up to 1.3. After two, a third round did so in 8 of 50 others, by 0.47 eV on average (23% of those formation energies) and up to 1.0. A state with fewer than two unpaired electrons had our DFT code's light search for lower electronic states, and its standard one lowered none of 180 such states. In 139 defects, VASP's r²SCAN levels on the same structures differed by 0.02 eV on average (0.8% of the first layer's HSE06 gap).", "notes": ["In HSE06 these atoms have left their sites in the clean stack, by up to 1.6 Å: in charge −1, Zn42. The energies and levels of such a charge include that rearrangement.", "In charge −1 the atoms ended in different forms in HSE06 and r²SCAN, so part of their difference is one of structure.", "In HSE06's charge −1 the added atom has displaced one of the stack's own, which leaves O66 as the interstitial. ", "A cell of twice the area moves HSE06's energy of charge −2 by +0.18 eV, so the values aren't converged to better than that.", "In HSE06's charge −1 the atoms that have moved or rebonded reach nearly or right across the cell, so that form may need its own periodic images. ", "A level within about 1 eV of an edge of amorphous InGa₃Zn₂O₈ may be that of a carrier which the glass traps by itself, beside the defect.", "In charge −1 it lies 5.0 Å into the amorphous InGa₃Zn₂O₈ from interface 1, amorphous InGa₃Zn₂O₈ under amorphous HfO₂.", "In HSE06 the valence band of amorphous HfO₂ reaches into the gap of amorphous InGa₃Zn₂O₈, to 0.37 eV, so a level or a Fermi level under that lies in that band.", "At a level outside the gap of amorphous InGa₃Zn₂O₈, one of the two charges would in time give its carrier to those bands. It stays at the defect here, since this thin cell's gap is wider or its own atoms hold it."], "conventions": "Edges, levels and orbitals count from each functional's own valence edge of amorphous InGa₃Zn₂O₈, where that layer comes nearest to the defect. A formation energy has the Fermi level there, and exchanges atoms with O₂ molecules. Atoms keep their numbers in the clean stack. The near atoms' places count from the defect's centre, with z across the layers. Each is at its periodic image nearest that, so a bond may cross the cell's edge. An IAO charge is an atom's charge in our DFT code's intrinsic atomic orbitals. A distortion includes any shift of whole layers against each other, which so small a cell can exaggerate.", "band_edges_eV": {"HSE06": {"amorphous InGa₃Zn₂O₈": {"valence": 0.0, "conduction": 2.86}, "amorphous HfO₂": {"valence": 0.37, "conduction": 5.93}}, "HISS": {"amorphous InGa₃Zn₂O₈": {"valence": 0.0, "conduction": 3.81}, "amorphous HfO₂": {"valence": 0.4, "conduction": 6.76}}, "TASK": {"amorphous InGa₃Zn₂O₈": {"valence": 0.0, "conduction": 2.71}, "amorphous HfO₂": {"valence": 0.24, "conduction": 5.55}}, "r²SCAN": {"amorphous InGa₃Zn₂O₈": {"valence": 0.0, "conduction": 1.71}, "amorphous HfO₂": {"valence": 0.26, "conduction": 4.7}}}, "lowest held charges as the Fermi level rises through the gap of amorphous InGa₃Zn₂O₈": {"HSE06": ["+1", "0", "−2"], "HISS": ["+1", "0", "−2"], "TASK": ["+1", "0", "−2"], "r²SCAN": ["+1", "0", "−2"]}, "charge_transition_levels": [{"charges": "+1/0", "eV": {"HSE06": 1.28, "HISS": 1.7, "TASK": 0.32, "r²SCAN": 0.43}, "against amorphous InGa₃Zn₂O₈": {"in the gap": ["HSE06", "HISS", "TASK", "r²SCAN"]}, "in_HSE06": {"both_charges_can_be_the_lowest": true, "mass_weighted_distortion_angstrom_root_u": 11.8, "note": "The two charges differ in their bonds, so the distortion and any relaxation energy include that rebonding, which may have a barrier.", "from the edges of amorphous InGa₃Zn₂O₈, eV": {"over_valence": 1.28, "under_conduction": 1.58}, "from the edges of amorphous HfO₂, eV": {"over_valence": 0.91, "under_conduction": 4.65}, "at the fixed atoms of charge +1": {"vertical_level_eV": 3.4, "relaxation_energy_eV": 2.12}, "eV in a cell of twice the area": 1.22}}, {"charges": "0/−1", "eV": {"HSE06": 2.9, "HISS": 3.63, "TASK": 1.46, "r²SCAN": 1.57}, "against amorphous InGa₃Zn₂O₈": {"over the conduction edge": ["HSE06"], "in the gap": ["HISS", "TASK", "r²SCAN"]}, "in_HSE06": {"both_charges_can_be_the_lowest": false, "mass_weighted_distortion_angstrom_root_u": 24.8, "note": "The two charges differ in their bonds, so the distortion and any relaxation energy include that rebonding, which may have a barrier.", "from the edges of amorphous InGa₃Zn₂O₈, eV": {"over_valence": 2.9, "under_conduction": -0.04}, "from the edges of amorphous HfO₂, eV": {"over_valence": 2.53, "under_conduction": 3.03}}}, {"charges": "0/−2", "eV": {"HSE06": 2.16, "HISS": 2.76, "TASK": 1.01, "r²SCAN": 1.11}, "against amorphous InGa₃Zn₂O₈": {"in the gap": ["HSE06", "HISS", "TASK", "r²SCAN"]}, "in_HSE06": {"both_charges_can_be_the_lowest": true, "mass_weighted_distortion_angstrom_root_u": 22.1, "note": "The two charges differ in their bonds, so the distortion and any relaxation energy include that rebonding, which may have a barrier.", "from the edges of amorphous InGa₃Zn₂O₈, eV": {"over_valence": 2.16, "under_conduction": 0.71}, "from the edges of amorphous HfO₂, eV": {"over_valence": 1.78, "under_conduction": 3.77}, "eV in a cell of twice the area": 2.28}}, {"charges": "−1/−2", "eV": {"HSE06": 1.41, "HISS": 1.89, "TASK": 0.56, "r²SCAN": 0.64}, "against amorphous InGa₃Zn₂O₈": {"in the gap": ["HSE06", "HISS", "TASK", "r²SCAN"]}, "in_HSE06": {"both_charges_can_be_the_lowest": false, "mass_weighted_distortion_angstrom_root_u": 12.6, "note": "The two charges differ in their bonds, so the distortion and any relaxation energy include that rebonding, which may have a barrier.", "from the edges of amorphous InGa₃Zn₂O₈, eV": {"over_valence": 1.41, "under_conduction": 1.45}, "from the edges of amorphous HfO₂, eV": {"over_valence": 1.04, "under_conduction": 4.52}, "at the fixed atoms of charge −1": {"vertical_level_eV": 3.18, "relaxation_energy_eV": 1.77}}}], "U = E(q+1) + E(q−1) − 2E(q), in eV, by q": {"0": {"HSE06": 1.62, "HISS": 1.93, "TASK": 1.15, "r²SCAN": 1.14}, "−1": {"HSE06": -1.49, "HISS": -1.74, "TASK": -0.9, "r²SCAN": -0.92}}, "charge_states": [{"charge": "+1", "formation_energy_eV": {"HSE06": -0.61, "HISS": -1.13, "r²SCAN": 0.17}, "in_HSE06": {"net_spin_moment_mu_B": 1, "atoms": [{"atom": "O261", "bonds_angstrom": {"O101": 1.297, "Ga3": 2.202}, "bond_angles_degrees": [122.1], "iao_charge": -0.18}, {"atom": "O101", "bonds_angstrom": {"O261": 1.297, "Ga22": 1.924, "Zn45": 2.217}, "bond_angles_degrees": [108.0, 110.6, 138.0], "iao_charge": -0.27, "iao_charge_in_the_clean_stack": -0.92}, {"atom": "Ga3", "bonds_angstrom": {"O80": 1.875, "O95": 1.95, "O105": 2.062, "O249": 2.076, "O78": 2.08, "O261": 2.202}, "iao_charge": 1.06, "iao_charge_in_the_clean_stack": 1.04}], "new_bonds_angstrom": {"Ga3–O78": 2.08, "Ga3–O261": 2.2, "Zn51–O95": 2.28, "O101–O261": 1.3}, "broken_bonds_angstrom": {"Ga3–O101": 3.09}, "largest_move_of_a_host_atom_angstrom": {"within 5 Å": 0.74, "beyond": 0.24}, "hirshfeld_spins": {"O261": 0.53, "O101": 0.4}, "hyperfine_couplings_MHz": [{"atom": "O261", "isotope": "O-17", "isotropic": -51.9, "principal_values": [-252.1, 45.8, 50.5]}, {"atom": "O101", "isotope": "O-17", "isotropic": -47.9, "principal_values": [-200.4, 26.0, 30.9]}, {"atom": "Ga22", "isotope": "Ga-69", "isotropic": -41.5, "principal_values": [-43.8, -41.4, -39.3]}, {"atom": "O105", "isotope": "O-17", "isotropic": -6.2, "principal_values": [-13.6, -2.6, -2.5]}], "localised_orbitals": [{"eV": 2.72, "spin": "down", "filling": 0.0, "share_on_the_near_atoms": 0.96, "largest_shares": {"O261": 0.51, "O101": 0.38}}], "included_correction_for_periodic_images_eV": 0.06, "near_atoms_angstrom": {"O101": [-0.38, -0.12, -0.9], "O261": [-0.98, 0.42, 0.12], "Ga3": [-0.26, 0.16, 2.18], "Zn45": [0.79, -1.96, -1.34], "O80": [-0.64, -1.65, 1.88], "O105": [0.13, 2.14, 1.76], "O68": [1.39, 1.9, -1.52], "Ga22": [-1.18, 0.57, -2.5], "O188": [1.92, -2.17, 0.24], "Zn47": [1.17, 2.7, 0.19], "O95": [1.66, 0.13, 2.51], "O215": [2.17, -0.94, -2.27], "Ga18": [2.74, 0.69, -1.74], "O249": [-2.12, 1.05, 2.42], "O245": [-0.82, -2.51, -2.11], "In34": [3.28, -0.9, 1.37], "Zn42": [-3.5, 1.41, 0.99], "O78": [-0.74, -0.3, 4.15]}}, "change of HSE06's formation energy in a cell of twice the area, eV": 0.0, "higher_forms_without_the_electronic_search": {"r²SCAN": [{"eV_higher": 0.49, "net_spin_moment_mu_B": 1, "new_bonds_angstrom": {"Zn59–O261": 2.1, "O80–O261": 1.36}, "broken_bonds_angstrom": {"Zn59–O80": 2.81}}, {"eV_higher": 0.79, "net_spin_moment_mu_B": 1, "new_bonds_angstrom": {"In25–O118": 2.31, "In25–O261": 2.16, "Ga30–O66": 2.19, "O245–O261": 1.34}, "broken_bonds_angstrom": {"Ga8–O235": 2.37, "In25–O245": 3.01}}]}}, {"charge": "0", "formation_energy_eV": {"HSE06": 0.67, "HISS": 0.57, "r²SCAN": 0.59}, "in_HSE06": {"net_spin_moment_mu_B": 0, "atoms": [{"atom": "O261", "bonds_angstrom": {"O101": 1.441, "Ga3": 2.008, "Zn45": 2.069}, "bond_angles_degrees": [101.3, 109.6, 127.1], "iao_charge": -0.54}, {"atom": "Ga3", "bonds_angstrom": {"O80": 1.9, "O95": 1.944, "O261": 2.008, "O105": 2.049, "O249": 2.057}, "iao_charge": 1.04, "iao_charge_in_the_clean_stack": 1.04}, {"atom": "O101", "bonds_angstrom": {"O261": 1.441, "Ga22": 1.86, "Zn42": 2.056}, "bond_angles_degrees": [114.7, 118.6, 121.8], "iao_charge": -0.53, "iao_charge_in_the_clean_stack": -0.92}, {"atom": "Ga8", "bonds_angstrom": {"O253": 1.827, "O112": 1.859, "O119": 1.879, "O235": 1.897}, "bond_angles_degrees": [91.1, 95.9, 107.0, 111.2, 122.7, 122.8], "iao_charge": 1.12, "iao_charge_in_the_clean_stack": 1.08}, {"atom": "O211", "bonds_angstrom": {"Ga29": 1.842, "Zn47": 1.938, "In26": 2.235}, "bond_angles_degrees": [87.6, 100.2, 119.8], "iao_charge": -0.96, "iao_charge_in_the_clean_stack": -0.91}, {"atom": "Zn42", "bonds_angstrom": {"O235": 1.891, "O260": 2.0, "O249": 2.004, "O101": 2.056}, "bond_angles_degrees": [88.9, 95.4, 98.6, 115.4, 119.2, 130.7], "iao_charge": 1.53, "iao_charge_in_the_clean_stack": 1.52}, {"atom": "O112", "bonds_angstrom": {"Ga8": 1.859, "Ga12": 1.868, "Ga20": 1.964}, "bond_angles_degrees": [105.4, 117.7, 131.7], "iao_charge": -0.78, "iao_charge_in_the_clean_stack": -0.83}, {"atom": "Zn45", "bonds_angstrom": {"O245": 1.894, "O188": 1.961, "O215": 1.985, "O261": 2.069}, "bond_angles_degrees": [90.5, 92.5, 104.0, 110.5, 117.9, 135.8], "iao_charge": 1.52, "iao_charge_in_the_clean_stack": 1.53}], "new_bonds_angstrom": {"Ga3–O261": 2.01, "Zn42–O101": 2.06, "Zn45–O261": 2.07, "Zn51–O95": 2.28, "O101–O261": 1.44}, "broken_bonds_angstrom": {"Ga3–O101": 2.84, "Ga8–O211": 2.79, "Zn42–O112": 3.15, "Zn45–O101": 2.74}, "largest_move_of_a_host_atom_angstrom": {"within 5 Å": 0.94, "beyond": 0.48}, "localised_orbitals": [{"eV": 0.23, "spin": "both", "filling": 1.0, "share_on_the_near_atoms": 0.53, "largest_shares": {"O261": 0.25, "O101": 0.17, "O85": 0.11, "O76": 0.09}}], "included_correction_for_periodic_images_eV": -0.01, "near_atoms_angstrom": {"O261": [0.0, 0.0, 0.0], "O101": [-1.27, 0.27, -0.62], "Ga3": [-0.19, 0.1, 2.0], "Zn45": [0.66, -1.62, -1.11], "O80": [-0.64, -1.75, 1.96], "O105": [0.08, 2.12, 1.78], "Ga22": [-1.19, 0.65, -2.44], "O68": [1.37, 1.91, -1.55], "Zn47": [1.04, 2.65, 0.17], "O188": [1.92, -2.17, 0.28], "O95": [1.69, 0.12, 2.49], "Zn42": [-2.88, 0.97, 0.46], "O215": [2.15, -0.88, -2.19], "O249": [-2.06, 0.9, 2.29], "O245": [-0.79, -2.42, -2.04], "Ga18": [2.77, 0.75, -1.69], "In34": [3.28, -0.9, 1.37], "O119": [3.68, 0.68, -0.05], "O260": [-2.35, 2.9, 0.35], "In26": [1.96, 2.24, 2.89], "O211": [2.71, 3.18, 1.01], "O235": [-4.63, 0.58, -0.13], "Ga8": [5.07, 1.92, 0.2], "Ga29": [2.94, 4.91, 1.57], "O112": [-5.3, 2.4, 1.88], "Ga12": [5.14, 1.38, 3.34], "O253": [5.32, 3.36, -0.9], "Ga20": [-4.76, 4.14, 2.63]}}, "change of HSE06's formation energy in a cell of twice the area, eV": -0.06, "higher_forms_without_the_electronic_search": {"HSE06": [{"eV_higher": 0.17, "net_spin_moment_mu_B": 0, "new_bonds_angstrom": {"Ga3–O78": 2.24, "Ga3–O261": 2.02, "Zn42–O261": 2.0, "O101–O261": 1.43}, "broken_bonds_angstrom": {"Ga3–O101": 2.91, "Ga8–O211": 2.79, "Zn42–O112": 3.08}}], "r²SCAN": [{"eV_higher": 0.19, "net_spin_moment_mu_B": 0, "new_bonds_angstrom": {"Ga3–O78": 2.22, "Ga3–O261": 2.02, "Zn42–O261": 2.0, "O101–O261": 1.47}, "broken_bonds_angstrom": {"Ga3–O101": 2.89, "Ga8–O211": 2.72, "Zn42–O112": 3.07}}, {"eV_higher": 0.24, "net_spin_moment_mu_B": 0, "new_bonds_angstrom": {"Ga3–O261": 2.01, "Ga22–O245": 1.96, "Ga36–O102": 2.21, "Zn42–O101": 2.05, "Zn45–O261": 2.07, "O101–O261": 1.48}, "broken_bonds_angstrom": {"Ga3–O101": 2.89, "Ga8–O211": 2.76, "Ga22–O123": 2.9, "Zn42–O112": 3.26, "Zn45–O101": 2.92}}, {"eV_higher": 0.29, "net_spin_moment_mu_B": 0, "new_bonds_angstrom": {"Ga3–O78": 2.03, "Ga30–O66": 2.24, "Zn42–O261": 1.96, "Zn48–O261": 2.28, "Zn51–O95": 2.21, "O101–O261": 1.5}, "broken_bonds_angstrom": {"Ga3–O101": 2.98, "Ga8–O211": 2.61, "Zn42–O112": 3.03}}, {"eV_higher": 0.61, "net_spin_moment_mu_B": 0, "new_bonds_angstrom": {"Ga3–O261": 1.95, "In28–O261": 2.31, "Zn45–O80": 2.28, "Zn48–O261": 2.09, "O80–O261": 1.48}, "broken_bonds_angstrom": {"Ga3–O80": 2.84, "In28–O80": 3.08, "Zn48–O80": 2.69}}, {"eV_higher": 0.79, "net_spin_moment_mu_B": 0, "new_bonds_angstrom": {"Ga4–O261": 1.87, "In25–O261": 2.11, "Ga30–O66": 1.93, "Zn48–O261": 1.86, "O66–O116": 1.49}, "broken_bonds_angstrom": {"Ga4–O66": 2.66, "In25–O116": 3.22, "Zn48–O66": 3.07}}, {"eV_higher": 0.94, "net_spin_moment_mu_B": 0, "new_bonds_angstrom": {"In25–O261": 2.07, "Zn45–O261": 2.12, "O245–O261": 1.49}, "broken_bonds_angstrom": {"In25–O245": 3.12}}, {"eV_higher": 1.13, "net_spin_moment_mu_B": 0, "new_bonds_angstrom": {"Ga17–O261": 1.83, "In25–O69": 2.35, "O65–O261": 1.49}, "broken_bonds_angstrom": {"Ga17–O65": 2.72, "In25–O116": 2.82}}, {"eV_higher": 1.29, "net_spin_moment_mu_B": 2, "new_bonds_angstrom": {"Ga4–O261": 1.85, "Ga9–O66": 2.02, "Ga14–O121": 1.94, "In25–O261": 2.11, "Ga30–O66": 1.9, "Ga36–O102": 2.11, "Zn48–O261": 1.91, "Zn54–O236": 2.16, "O89–Hf174": 2.81}, "broken_bonds_angstrom": {"Ga4–O66": 3.5, "Ga14–O115": 2.84, "Ga14–O236": 2.67, "In25–O66": 2.69, "Zn48–O132": 3.13, "Zn59–O121": 2.81, "O109–Hf147": 2.96}}]}}, {"charge": "−1", "formation_energy_eV": {"HSE06": 3.57, "HISS": 4.21, "r²SCAN": 2.16}, "in_HSE06": {"net_spin_moment_mu_B": 1, "atoms": [{"atom": "O261", "bonds_angstrom": {"Ga4": 1.902, "Zn48": 1.916, "In25": 2.148, "Zn42": 2.216}, "bond_angles_degrees": [84.8, 102.4, 104.4, 109.2, 119.0, 138.1], "iao_charge": -1.0}, {"atom": "O66", "bonds_angstrom": {"Ga30": 1.895, "Zn48": 2.015, "Ga9": 2.048}, "bond_angles_degrees": [114.5, 118.9, 126.3], "iao_charge": -0.72, "iao_charge_in_the_clean_stack": -0.96}, {"atom": "O132", "bonds_angstrom": {"Ga9": 1.853, "Zn58": 1.876, "In28": 2.163}, "bond_angles_degrees": [111.7, 116.1, 128.6], "iao_charge": -0.77, "iao_charge_in_the_clean_stack": -1.03}, {"atom": "Ga4", "bonds_angstrom": {"O235": 1.81, "O115": 1.824, "O220": 1.845, "O261": 1.902}, "bond_angles_degrees": [92.7, 101.2, 110.0, 111.1, 112.8, 124.7], "iao_charge": 1.06, "iao_charge_in_the_clean_stack": 1.1}, {"atom": "Ga14", "bonds_angstrom": {"O185": 1.841, "O188": 1.847, "O124": 1.861, "O121": 1.936}, "bond_angles_degrees": [81.9, 95.1, 109.7, 114.9, 123.3, 127.7], "iao_charge": 1.1, "iao_charge_in_the_clean_stack": 1.1}, {"atom": "O115", "bonds_angstrom": {"Ga4": 1.824, "Ga30": 1.923, "In34": 2.144}, "bond_angles_degrees": [111.0, 114.7, 130.2], "iao_charge": -0.79, "iao_charge_in_the_clean_stack": -0.78}, {"atom": "O236", "bonds_angstrom": {"Ga17": 1.845, "Ga1": 1.858, "Zn54": 2.148}, "bond_angles_degrees": [98.5, 114.0, 121.6], "iao_charge": -0.94, "iao_charge_in_the_clean_stack": -0.81}, {"atom": "Ga22", "bonds_angstrom": {"O69": 1.833, "O101": 1.892, "O228": 1.898, "O245": 1.992}, "bond_angles_degrees": [86.9, 101.4, 101.7, 101.9, 115.8, 139.2], "iao_charge": 1.0, "iao_charge_in_the_clean_stack": 1.06}], "new_bonds_angstrom": {"Ga4–O261": 1.9, "Ga9–O66": 2.05, "Ga14–O121": 1.94, "Ga22–O245": 1.99, "In25–O261": 2.15, "Ga30–O66": 1.9, "Zn42–O69": 1.99, "Zn42–O261": 2.22, "Zn48–O261": 1.92, "Zn54–O236": 2.15, "O89–Hf174": 2.76}, "broken_bonds_angstrom": {"Ga4–O66": 3.53, "Ga14–O115": 2.67, "Ga14–O236": 2.72, "Ga22–O123": 2.53, "In25–O66": 2.63, "In32–O192": 2.66, "Zn42–O112": 3.59, "Zn42–O249": 3.03, "Zn43–O69": 3.12, "Zn48–O132": 3.08, "Zn54–O103": 2.42, "Zn59–O121": 2.74, "O109–Hf147": 2.95}, "largest_move_of_a_host_atom_angstrom": {"within 5 Å": 2.01, "beyond": 0.89}, "hirshfeld_spins": {"O66": 0.46, "O132": 0.44}, "hyperfine_couplings_MHz": [{"atom": "O66", "isotope": "O-17", "isotropic": -71.6, "principal_values": [-237.6, 10.9, 11.8]}, {"atom": "O132", "isotope": "O-17", "isotropic": -51.1, "principal_values": [-209.3, 27.7, 28.1]}, {"atom": "Ga30", "isotope": "Ga-69", "isotropic": -62.5, "principal_values": [-65.8, -64.6, -57.2]}, {"atom": "O116", "isotope": "O-17", "isotropic": -11.0, "principal_values": [-24.7, -4.3, -4.1]}], "localised_orbitals": [{"eV": 2.88, "spin": "down", "filling": 0.0, "share_on_the_near_atoms": 0.51, "largest_shares": {"O66": 0.4, "O132": 0.4}}], "included_correction_for_periodic_images_eV": 0.05, "near_atoms_angstrom": {"O101": [-0.24, 0.03, -0.52], "Ga3": [-0.22, 0.23, 1.42], "Zn45": [0.76, -1.69, -1.17], "Ga22": [-0.98, 0.04, -2.26], "O80": [-0.7, -1.6, 1.79], "O105": [0.12, 2.22, 1.51], "O95": [1.55, 0.14, 2.23], "O188": [1.99, -2.26, 0.24], "O68": [1.55, 2.08, -1.58], "O245": [-1.0, -1.95, -2.15], "O249": [-1.92, 0.91, 2.29], "Zn47": [1.19, 2.91, 0.07], "O215": [2.14, -0.84, -2.3], "Zn42": [-3.11, 1.01, -0.5], "Ga18": [2.76, 0.75, -1.69], "Zn48": [-2.72, -1.45, 1.62], "O261": [-3.29, -1.18, -0.19], "In34": [3.25, -0.88, 1.43], "O69": [-2.77, 0.42, -2.37], "O228": [-0.43, 0.32, -4.06], "In25": [-2.65, -2.99, -1.15], "O236": [0.81, -3.94, -1.85], "In28": [-1.17, -2.51, 3.79], "Ga14": [2.99, -3.73, -0.25], "Zn54": [-0.49, -3.34, -3.46], "O66": [-3.41, -3.32, 1.34], "Ga17": [0.21, -5.01, -0.47], "O235": [-4.99, 0.9, -0.35], "Ga4": [-5.14, -0.9, -0.55], "O115": [4.85, -1.98, 0.52], "O121": [1.77, -5.03, 0.51], "O124": [3.52, -3.76, -2.03], "O132": [-2.41, -4.14, 3.09], "Ga9": [-2.31, -5.05, 1.48], "O220": [-5.25, -1.42, -2.31], "Ga1": [2.16, -4.7, -2.87], "O185": [4.21, -4.66, 0.78], "Ga30": [-5.27, -3.59, 1.09], "Zn58": [-4.08, -4.16, 3.95]}}, "higher_forms_without_the_electronic_search": {"r²SCAN": [{"eV_higher": 0.21, "net_spin_moment_mu_B": 1, "new_bonds_angstrom": {"Ga4–O261": 1.88, "Ga9–O66": 1.99, "Ga14–O121": 1.94, "In23–O79": 2.5, "In25–O261": 2.25, "Ga30–O66": 1.86, "Ga36–O102": 2.18, "Zn42–O261": 2.15, "Zn48–O261": 1.94, "Zn54–O236": 2.12, "O89–Hf174": 2.71}, "broken_bonds_angstrom": {"Ga4–O66": 3.45, "Ga14–O115": 2.78, "Ga14–O236": 2.76, "Zn42–O112": 2.86, "Zn48–O132": 3.28, "Zn54–O103": 2.62, "Zn59–O121": 2.79, "O109–Hf147": 3.04}}, {"eV_higher": 0.25, "net_spin_moment_mu_B": 1, "new_bonds_angstrom": {"Ga4–O261": 1.92, "Ga9–O66": 2.19, "In25–O261": 2.24, "Ga30–O66": 1.92, "Zn42–O261": 2.07, "Zn48–O261": 1.97}, "broken_bonds_angstrom": {"Ga4–O66": 2.95, "In25–O116": 3.16, "Zn42–O112": 3.05}}, {"eV_higher": 0.3, "net_spin_moment_mu_B": 1, "new_bonds_angstrom": {"In25–O261": 2.33, "Ga30–O66": 2.05, "Zn42–O261": 1.99, "Zn48–O261": 2.07}, "broken_bonds_angstrom": {"In25–O116": 3.0, "Zn42–O112": 3.07}}]}}, {"charge": "−2", "formation_energy_eV": {"HSE06": 4.98, "HISS": 6.1, "r²SCAN": 2.81}, "in_HSE06": {"net_spin_moment_mu_B": 0, "atoms": [{"atom": "O261", "bonds_angstrom": {"Ga4": 1.888, "Zn48": 1.943, "Zn42": 2.086, "In25": 2.26}, "bond_angles_degrees": [89.6, 91.1, 92.3, 103.5, 120.4, 162.3], "iao_charge": -1.03}, {"atom": "Ga4", "bonds_angstrom": {"O235": 1.82, "O115": 1.832, "O220": 1.843, "O261": 1.888}, "bond_angles_degrees": [89.9, 106.4, 106.6, 109.1, 118.0, 123.9], "iao_charge": 1.05, "iao_charge_in_the_clean_stack": 1.1}, {"atom": "O66", "bonds_angstrom": {"Ga30": 1.864, "Zn48": 1.928, "Ga9": 1.995, "In25": 2.284}, "bond_angles_degrees": [90.8, 98.9, 105.0, 117.2, 118.2, 118.5], "iao_charge": -0.93, "iao_charge_in_the_clean_stack": -0.96}, {"atom": "Ga14", "bonds_angstrom": {"O185": 1.852, "O188": 1.853, "O124": 1.866, "O121": 1.934}, "bond_angles_degrees": [81.3, 97.0, 111.3, 116.2, 122.2, 124.4], "iao_charge": 1.1, "iao_charge_in_the_clean_stack": 1.1}, {"atom": "O115", "bonds_angstrom": {"Ga4": 1.832, "Ga30": 1.912, "In34": 2.116}, "bond_angles_degrees": [112.5, 116.2, 129.3], "iao_charge": -0.8, "iao_charge_in_the_clean_stack": -0.78}, {"atom": "O236", "bonds_angstrom": {"Ga1": 1.833, "Ga17": 1.835, "Zn54": 2.167}, "bond_angles_degrees": [103.6, 114.8, 118.5], "iao_charge": -0.93, "iao_charge_in_the_clean_stack": -0.81}, {"atom": "Zn42", "bonds_angstrom": {"O235": 1.909, "O260": 1.925, "O261": 2.086, "O249": 2.102}, "bond_angles_degrees": [81.8, 83.9, 101.2, 111.6, 145.4, 148.4], "iao_charge": 1.52, "iao_charge_in_the_clean_stack": 1.52}, {"atom": "O112", "bonds_angstrom": {"Ga12": 1.861, "Ga8": 1.915, "Ga20": 1.954}, "bond_angles_degrees": [107.4, 117.4, 124.5], "iao_charge": -0.78, "iao_charge_in_the_clean_stack": -0.83}], "new_bonds_angstrom": {"Ga4–O261": 1.89, "Ga9–O66": 1.99, "Ga14–O121": 1.93, "In25–O261": 2.26, "Ga30–O66": 1.86, "Zn42–O261": 2.09, "Zn48–O261": 1.94, "Zn54–O236": 2.17, "O89–Hf174": 2.73}, "broken_bonds_angstrom": {"Ga4–O66": 3.47, "Ga14–O115": 2.87, "Ga14–O236": 2.64, "Zn42–O112": 2.99, "Zn48–O132": 3.23, "Zn54–O103": 2.67, "Zn59–O121": 2.77, "O109–Hf147": 3.03}, "largest_move_of_a_host_atom_angstrom": {"within 5 Å": 1.86, "beyond": 0.91}, "included_correction_for_periodic_images_eV": 0.21, "near_atoms_angstrom": {"O101": [-0.3, 0.1, -0.5], "Ga3": [-0.23, 0.24, 1.43], "Zn45": [0.64, -1.64, -1.18], "Ga22": [-0.98, 0.51, -2.18], "O80": [-0.68, -1.59, 1.8], "O95": [1.57, 0.18, 2.2], "O105": [0.1, 2.22, 1.57], "O68": [1.46, 2.03, -1.55], "O188": [1.96, -2.24, 0.19], "O245": [-1.06, -2.14, -1.96], "Zn47": [1.17, 2.9, 0.1], "O249": [-2.04, 0.93, 2.2], "O215": [2.13, -0.85, -2.24], "Ga18": [2.75, 0.76, -1.69], "Zn42": [-3.17, 1.04, 0.43], "O261": [-3.25, -0.97, -0.13], "Zn48": [-2.72, -1.56, 1.65], "O260": [-2.33, 2.76, 0.24], "In34": [3.27, -0.86, 1.38], "In25": [-2.72, -2.98, -1.01], "O236": [0.82, -4.05, -1.87], "Ga14": [2.93, -3.74, -0.31], "Zn54": [-0.69, -3.44, -3.3], "O66": [-3.41, -3.29, 1.15], "O235": [-4.93, 1.03, -0.32], "Ga17": [0.19, -5.04, -0.46], "Ga4": [-5.08, -0.76, -0.56], "Ga8": [4.72, 2.23, 0.3], "O115": [4.93, -1.86, 0.53], "O121": [1.77, -5.05, 0.5], "O124": [3.5, -3.79, -2.09], "Ga9": [-2.32, -4.9, 1.6], "O220": [-5.28, -1.4, -2.28], "Ga1": [2.15, -4.76, -2.92], "O112": [-5.34, 2.43, 1.95], "O185": [4.17, -4.54, 0.81], "Ga12": [5.1, 1.41, 3.4], "Ga30": [-5.25, -3.51, 1.04], "Ga20": [-4.7, 4.14, 2.66]}}, "change of HSE06's formation energy in a cell of twice the area, eV": 0.18, "higher_forms_without_the_electronic_search": {"r²SCAN": [{"eV_higher": 0.2, "net_spin_moment_mu_B": 0, "new_bonds_angstrom": {"Ga4–O261": 1.91, "Ga9–O66": 2.09, "Ga14–O116": 2.02, "Ga14–O121": 1.95, "Ga22–O245": 2.21, "In23–O79": 2.36, "In25–O261": 2.21, "Ga30–O66": 1.89, "Ga33–O185": 2.1, "Zn42–O261": 2.07, "Zn48–O261": 1.97, "Zn54–O236": 2.04, "O89–Hf174": 2.55}, "broken_bonds_angstrom": {"Ga4–O66": 3.18, "Ga14–O115": 2.78, "Ga14–O236": 2.98, "In25–O116": 3.76, "Zn42–O112": 2.83, "Zn48–O132": 2.6, "Zn54–O103": 2.43, "Zn59–O121": 3.16, "O109–Hf147": 3.11}}, {"eV_higher": 0.47, "net_spin_moment_mu_B": 0, "new_bonds_angstrom": {"Ga4–O261": 2.0, "In25–O261": 2.23, "Ga30–O66": 1.9, "Zn42–O261": 1.97, "Zn48–O261": 2.04}, "broken_bonds_angstrom": {"In25–O116": 3.51, "Zn42–O112": 3.04, "O109–Hf147": 2.87}}, {"eV_higher": 0.92, "net_spin_moment_mu_B": 0, "new_bonds_angstrom": {"Ga4–O69": 1.89, "Ga4–O261": 1.79, "Ga9–O66": 1.99, "Ga14–O121": 2.1, "In25–O261": 2.13, "Ga30–O66": 1.85, "Ga36–O102": 1.91, "Zn48–O261": 1.87, "Zn54–O236": 2.14}, "broken_bonds_angstrom": {"Ga4–O66": 4.08, "Ga4–O115": 3.56, "Ga14–O236": 3.01, "In25–O240": 2.57, "Ga36–O69": 2.67, "Zn48–O132": 3.34, "Zn54–O103": 2.48, "Zn59–O121": 2.54, "O109–Hf147": 3.03}}]}}], "HSE06's levels beyond that range, without the electronic search, eV": {"+2/+1": -0.53}, "charges_tried_and_not_held": {"r²SCAN": {"+2": "a hole lay in the stack's own filled states, wholly or in part"}}, "agreement_of_the_functionals": {"formation_energies_of_one_sign": "3 of 4"}, "run_times": ["r²SCAN relaxation in our DFT code, 30 runs (260 to 261 atoms): 152 to 2,111 s each on 16 vCPUs (AMD EPYC, AMD EPYC 9755, Intel Xeon, Intel Xeon 6975P-C).", "search of the defect's forms with the learned potential PET-MAD, 2 runs (261 atoms): 646 to 726 s each on 16 vCPUs (Intel Xeon).", "r²SCAN single point with a search for lower states in our DFT code, 5 runs (260 to 261 atoms): 201 to 740 s each on 32 vCPUs (AMD EPYC, AMD EPYC 9755, Intel Xeon).", "r²SCAN rough single points on the proposed forms in our DFT code, 8 runs (261 atoms): 160 to 470 s each on 16 vCPUs (AMD EPYC, AMD EPYC 9755, Intel Xeon).", "relaxations with a learned potential, and not DFT, 8 runs (261 atoms): 7 to 27 s each on one shared H100.", "r²SCAN relaxation in our DFT code, 7 runs (260 to 261 atoms): 18 to 31 s each on one H100.", "r²SCAN single point with a search for lower states in our DFT code (261 atoms): 19 s on one H100.", "HSE06 relaxation in our DFT code (260 atoms): 405 s on 32 vCPUs (AMD EPYC).", "HSE06 single point with a search for lower states in our DFT code (260 atoms): 1,134 s on 32 vCPUs (AMD EPYC).", "HSE06 relaxation in our DFT code, 12 runs (261 to 521 atoms): 26 to 233 s each on one H100.", "HSE06 single point with a search for lower states in our DFT code, 7 runs (261 atoms): 63 to 246 s each on one H100.", "HISS single point with a search for lower states in our DFT code, 4 runs (261 atoms): 79 to 85 s each on one H100.", "HISS single point with a search for lower states in our DFT code (260 atoms): 1,857 s on 32 vCPUs (Intel Xeon).", "TASK single point with a search for lower states in our DFT code, 4 runs (261 atoms): 20 to 25 s each on one H100.", "TASK single point with a search for lower states in our DFT code (260 atoms): 219 s on 32 vCPUs (AMD EPYC).", "HSE06 relaxation in our DFT code (520 atoms): 54 s on one H200."]}